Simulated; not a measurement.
{"formula": "AgHg2GaS4", "space_group": "I-42m", "property": "Raman spectrum", "method": {"name": "harmonic modes at Γ, from force constants, Born charges and Raman tensors by perturbation theory in r²SCAN, with Placzek's formula for a powder's areas at 532 nm and 300 K, off resonance", "program": "The DFT code, with our own scripts for the modes, their symmetries and their areas", "known_error": "In our tests on 40 insulators, half of 110 measured Raman lines were met within 1.4%, and nine in ten within 7%."}, "notes": ["Strongest means of largest area. Widths aren't calculated, and a narrow line may stand taller.", "Only a few kinds of bond are examined in naming a mode's motion, so it may also stretch others.", "The values leave out spin–orbit coupling.", "The remaining notes are on the crystal's structure and ground state.", "r²SCAN puts Cu's and Ag's filled d levels too high, so such a compound's gap is typically 0.6 to 1.1 eV too narrow, and can close."], "caution": "Some of these results are doubtful; see the notes after them.", "values": {"lines_allowed_by_symmetry": 14, "strongest_line_cm-1": null, "strongest_line_percent_of_area": null, "strongest_line_efficiency_1e-9_per_cm_per_sr": null, "total_efficiency_1e-9_per_cm_per_sr": null, "lines": [{"frequency_cm-1": 24, "symmetry": "E", "area_percent_of_strongest": null, "kinetic_energy_and_motion": "Ag 46%, Hg 39%"}, {"frequency_cm-1": 27, "symmetry": "B1", "area_percent_of_strongest": null, "kinetic_energy_and_motion": "Hg 96%"}, {"frequency_cm-1": 52, "symmetry": "E", "area_percent_of_strongest": null, "kinetic_energy_and_motion": "Hg 77%"}, {"frequency_cm-1": 56, "symmetry": "B2", "area_percent_of_strongest": null, "kinetic_energy_and_motion": "Ag 78%"}, {"frequency_cm-1": 117, "symmetry": "E", "area_percent_of_strongest": null, "kinetic_energy_and_motion": "Ag 34%, Ga 27%, S 21%"}, {"frequency_cm-1": 134, "symmetry": "B2", "area_percent_of_strongest": null, "kinetic_energy_and_motion": "Ga 36%, Hg 35%, S 27%"}, {"frequency_cm-1": 197, "symmetry": "B2", "area_percent_of_strongest": null, "kinetic_energy_and_motion": "S 73%, Ga 21%"}, {"frequency_cm-1": 228, "symmetry": "E", "area_percent_of_strongest": null, "kinetic_energy_and_motion": "S 73%, Ga 22%"}, {"frequency_cm-1": 236, "symmetry": "E", "area_percent_of_strongest": null, "kinetic_energy_and_motion": "S 91%"}, {"frequency_cm-1": 247, "symmetry": "A1", "area_percent_of_strongest": null, "kinetic_energy_and_motion": "S 100%"}, {"frequency_cm-1": 290, "symmetry": "B1", "area_percent_of_strongest": null, "kinetic_energy_and_motion": "S 96%"}, {"frequency_cm-1": 321, "symmetry": "B2", "area_percent_of_strongest": null, "kinetic_energy_and_motion": "S 78%, Ga 22%; stretches Ga–S"}, {"frequency_cm-1": 330, "symmetry": "A1", "area_percent_of_strongest": null, "kinetic_energy_and_motion": "S 100%; stretches Ga–S"}, {"frequency_cm-1": 332, "symmetry": "E", "area_percent_of_strongest": null, "kinetic_energy_and_motion": "S 77%, Ga 22%; stretches Ga–S"}], "optical_modes_by_where_symmetry_allows_them": {"Raman": "2A1 + 2B1", "Raman and infrared": "4B2 + 6E", "neither Raman nor infrared": "A2"}, "mean_electronic_permittivity": 7.98}, "structure": {"cell": {"a": 5.841, "c": 11.124}, "sites": [["Ag", "2a", 0, 0, 0], ["Hg", "4d", 0, 0.5, 0.25], ["Ga", "2b", 0, 0, 0.5], ["S", "8i", 0.2304, 0.2304, 0.3856]], "relaxed_in": "r²SCAN", "starting_structure": "a calculated one, made by putting other elements into a structure from the Materials Project or the Crystallography Open Database and relaxing it with the learned potential PET-OMat"}, "ground_state": {"method": "r²SCAN", "program": "dft", "energy_above_hull_meV_per_atom": 18, "magnetic_order": "none"}, "notes_on_the_results": {"notes": ["In r²SCAN the least direct gap is only 0.53 eV, under our limit of 0.7 eV, below which a response of third order depends strongly on the gap, and may not be converged. So the lines' areas are unsettled, and nothing that rests on them counts as a value.", "Its lines under 50 cm⁻¹ aren't counted among the strongest, in the shares or in the efficiencies. They lie close to the laser's own line, and their areas go nearly as the inverse square of an unsure frequency. As calculated, and in percent of the strongest line above 50 cm⁻¹, those areas are 36 at 24 and under 1 at 27 cm⁻¹.", "By the unsettled areas, the line of largest area above 50 cm⁻¹, at 117 cm⁻¹ and of symmetry E, has an efficiency of 5519 × 10⁻⁹ per cm and steradian, and 30% of the area of all the transverse lines above 50 cm⁻¹. Together, they have 18596 × 10⁻⁹ per cm and steradian.", "The line at 247 cm⁻¹ is 90% as strong as the strongest, so a small error could make them change places.", "With a least direct gap of only 0.53 eV in r²SCAN, the Raman strengths are rough, and in our test a gap of 1.2 eV gave ZnO the wrong strongest line. They grow fast as a gap narrows, so any error in the gap shows in them, and a laser of 2.33 eV that is near the real gap, or above it, gives other strengths, by resonance.", "Polar modes are given at their transverse frequencies, with only the Raman area that is scattered within about 15 cm⁻¹ of those. Their longitudinal and oblique waves scatter at other frequencies, up to 347 cm⁻¹, and are left out of the lines, the total and the shares.", "A separate calculation of its harmonic spectrum, by frozen waves, found no imaginary mode at its own wavevectors."]}, "run_times": {"this_property": ["r²SCAN DFPT Γ-point phonons, permittivity and Born charges with their ground state (8 atoms, 200 k-points, further k-points of its own for the field's response): 49 s on 16 vCPUs (AMD EPYC).", "r²SCAN DFPT Γ-point phonons with their ground state (8 atoms, 800 k-points): 81 s on 16 vCPUs (AMD EPYC).", "r²SCAN DFPT Raman tensors and χ⁽²⁾ with their ground state (8 atoms, 4×4×4 k-mesh, 7×7×7 k-mesh for the density and further k-points of its own for the field's response): 8.3 min on 16 vCPUs (AMD EPYC).", "Together these used 2.8 vCPU-hours."]}}